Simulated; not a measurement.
{"formula": "CoHC5O4", "space_group": "C2/m", "property": "magnetic ordering temperature, exchange couplings and magnons", "method": {"name": "r²SCAN fit to collinear orders' energies, with a classical Monte Carlo", "program": "The DFT code and UppASD 6.0.2", "known_error": "On insulators in our tests, it came within a quarter of the measured ordering temperature for 8 of 17, and was mostly too high."}, "notes": ["These values belong to the calculated collinear order, which may well not be the real one, and another order would have others.", "The couplings are from the energies of collinear orders, with the relaxed crystal held. 14 runs were made, in cells of up to 44 atoms. The k-meshes have 24 to 40 points.", "The Curie–Weiss temperature is much rougher than an ordering temperature, and can have the wrong sign where couplings compete.", "A coupling's neighbours are the number of such pairs that an atom of its first site has, on average.", "With the same couplings, quantum spins S would have mean-field and Curie–Weiss temperatures (S + 1)/S times as large as these classical ones.", "The remaining notes are on the crystal's structure and ground state.", "r²SCAN can choose the wrong magnetic order, or give one to a crystal that really has none."], "caution": "Some of these results are doubtful; see the notes after them.", "values": {"curie_temperature_K": 15, "mean_field_temperature_K": 33, "curie_weiss_temperature_K": 33, "model_keeps_the_order": true, "magnon_bandwidth_meV": 8.7, "mean_spins_with_what_they_induce_μB": {"Co": 3.0}, "chief_couplings": [{"pair": "Co–Co", "distance_Å": 3.37, "neighbours": 2, "J_meV": 1.57}, {"pair": "Co–Co", "distance_Å": 4.49, "neighbours": 2, "J_meV": 1.65}, {"pair": "Co–Co", "distance_Å": 4.58, "neighbours": 2, "J_meV": 1.03}]}, "structure": {"cell": {"a": 6.102, "b": 17.341, "c": 4.578, "beta": 115.74}, "sites": [["Co", "4g", 0, 0.2091, 0], ["H", "4i", 0.1867, 0, 0.4387], ["C", "4i", 0.3257, 0, 0.686], ["C", "8j", 0.0902, 0.4295, 0.1606], ["C", "8j", 0.212, 0.3592, 0.3518], ["O", "8j", 0.206, 0.1353, 0.3463], ["O", "8j", 0.2405, 0.2993, 0.2092]], "relaxed_in": "r²SCAN", "starting_structure": "a measured one from the Crystallography Open Database"}, "ground_state": {"method": "r²SCAN", "program": "dft", "energy_above_hull_meV_per_atom": 165, "magnetic_order": "ferromagnetic", "kind_of_order_is_decided_in_this_method": false}, "notes_on_the_results": {"notes": ["They are fitted to E = −Σ J e·e over pairs of unit vectors, so a positive J favours parallel spins. There are 6 couplings, out to 7.3 Å, which take in those of longer bonds. Of the couplings, 3 are too small to tell from none, and taken as none. The fit has no separate term for one bond within that reach. The fit misses the energies by 0.15 meV per spin, where those energies span 6.5 meV per spin. So large a misfit could hide weak couplings that matter, so the results are rough.", "All of one atom's couplings add up to: Co +8.48 meV.", "In the model this order is stable against every small turn, so no spiral, canting or other order lies lower.", "In one direction its order has next to no stiffness, since its layers or chains are hardly coupled or since couplings cancel, and a lone layer or chain of such spins never quite orders. So the Monte Carlo's figure is only an estimate: the temperature at which the order spreads across the finite sample that was simulated, or across one of its layers. Whether and where the real crystal orders would depend on its anisotropy and on quantum fluctuations, which are left out.", "The magnons are from linear spin-wave theory without anisotropy, and some spins twist almost freely, at least in one direction, so no stiffness is given for the long waves.", "The remaining notes are on the crystal's structure and ground state.", "The magnetic order is undecided, since the lowest states are too close to rank with confidence.", "The gap depends on the order: in r²SCAN and on the same k-points, another state, with opposed spins and no net moment, has a gap that is 0.14 eV wider.", "Without a U, the gap in r²SCAN of a compound with moments on an open d shell can be several times too narrow."]}, "run_times": {"this_property": ["r²SCAN single point, 2 runs (22 atoms, 40 k-points, spin-polarised): 16 to 24 s each on 4 vCPUs (AMD EPYC).", "r²SCAN single point, 12 runs (44 atoms, spin-polarised): from 11 s (24 k-points) to 19 s (30 k-points) on 16 vCPUs (AMD EPYC), summing to 2.9 min.", "UppASD, classical Heisenberg Monte Carlo temperature scan with the model's ground state and spin waves (2 spins and 6 couplings per cell, supercells of some thousands of spins): 34 s on 16 vCPUs (AMD EPYC).", "Together these used 58 vCPU-minutes."]}}